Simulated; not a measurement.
{"formula": "C9H14N4O3", "space_group": "Pc", "property": "spin–orbit splittings at the band edges", "method": {"name": "r²SCAN with spin–orbit coupling", "program": "dft", "known_error": "In our tests on 11 semiconductors with no atom heavier than tellurium, r²SCAN's split-off energies were typically 5% under the measured ones (in Carrier and Wei, arXiv:cond-mat/0403409), while its gaps are usually too narrow, and its spin splittings have had only one test against measurement (Sakano et al., arXiv:1205.3005)."}, "notes": ["The bands, and so the gap, were made self-consistent with spin–orbit coupling, with no atom moved.", "Coordinates of k are in the reciprocal axes of the conventional cell.", "The remaining notes are on the crystal's structure and ground state.", "In a crystal of molecules, the gap in r²SCAN+rVV10 was typically 35 to 45% narrower than by G₀W₀ in our tests."], "structure": {"cell": {"a": 4.536, "b": 13.886, "c": 9.033, "beta": 116.66}, "sites": [["C", "2a", 0, 0.0027, 0], ["C", "2a", 0.0748, 0.366, 0.3294], ["C", "2a", 0.0851, 0.2022, 0.0573], ["C", "2a", 0.2274, 0.4429, 0.7306], ["C", "2a", 0.2666, 0.4597, 0.1726], ["C", "2a", 0.2933, 0.1268, 0.1806], ["C", "2a", 0.7804, 0.0732, 0.8682], ["C", "2a", 0.8745, 0.2172, 0.7508], ["C", "2a", 0.9587, 0.3829, 0.6737], ["H", "2a", 0.0402, 0.4401, 0.0621], ["H", "2a", 0.1542, 0.3086, 0.4217], ["H", "2a", 0.2145, 0.0158, 0.4795], ["H", "2a", 0.2282, 0.2671, 0.0717], ["H", "2a", 0.37, 0.1532, 0.3064], ["H", "2a", 0.4714, 0.4603, 0.1402], ["H", "2a", 0.5143, 0.1105, 0.164], ["H", "2a", 0.5521, 0.0865, 0.8785], ["H", "2a", 0.7167, 0.0446, 0.7456], ["H", "2a", 0.7153, 0.3881, 0.5713], ["H", "2a", 0.8617, 0.3417, 0.2168], ["H", "2a", 0.8641, 0.0631, 0.4945], ["H", "2a", 0.8716, 0.2192, 0.0785], ["H", "2a", 0.9995, 0.4289, 0.3773], ["O", "2a", 0.1083, 0.041, 0.1625], ["O", "2a", 0.3467, 0.3877, 0.2972], ["O", "2a", 0.6654, 0.1975, 0.6115], ["N", "2a", 0.0643, 0.304, 0.7713], ["N", "2a", 0.3863, 0.3136, 0.8826], ["N", "2a", 0.4828, 0.3971, 0.8574], ["N", "2a", 0.9569, 0.1642, 0.8881]], "relaxed_in": "r²SCAN+rVV10", "starting_structure": "a measured one from the Crystallography Open Database"}, "values": {"r²SCAN_gap_without_the_coupling_eV": 3.51, "r²SCAN_gap_with_the_coupling_eV": 3.51, "valence_top_at": "near k = (0.48, 0.46, −0.69)", "conduction_bottom_at": "zone-boundary point k = (0, 0.5, 0)", "valence_spin_splitting_meV": 0, "conduction_spin_splitting_meV": 0, "conduction_spin_splitting_coefficient_α_eV_Å": "under 0.05"}, "ground_state": {"method": "r²SCAN+rVV10", "program": "dft", "energy_above_hull_meV_per_atom": 274, "magnetic_order": "none"}, "notes_on_the_results": {"notes": ["Without the coupling, neither edge is a threefold level that lies clear of the other bands, so no split-off energy is given.", "Spins at the valence edge: the band's two branches lie within 1 meV of each other. The edge lies 0.164 Å⁻¹ from the zone-boundary point k = (0.5, 0.5, −0.5), where time reversal makes them meet, and 15 meV higher than the band there. That is more than the splitting, so the edge has been moved by something else, and no linear coefficient describes it.", "Spins at the conduction edge: the band's two branches lie within 1 meV of each other. Near the zone-boundary point k = (0, 0.5, 0) they have no splitting that is linear in k, or one with a coefficient under 0.05 eV Å.", "The remaining notes are on the crystal's structure and ground state.", "Its volume ends 6% smaller than in the measured structure from which it began. The calculation leaves out thermal and zero-point expansion."]}, "run_times": {"this_property": ["r²SCAN single point, 2 runs (60 atoms): 10 s (20 k-points) and 31 s (84 k-points) on 16 vCPUs (AMD EPYC).", "r²SCAN single point with band energies, 3 runs (60 atoms, 20 k-points): from 18 s (bands at 26 k-points) to 38 s (bands at 91 k-points) on 16 vCPUs (AMD EPYC), summing to 91 s.", "r²SCAN+SOC single point with band energies (60 atoms, 20 k-points, with a search for the band edges over many further k-points): 2.2 min on 16 vCPUs (AMD EPYC).", "Together these used 70 vCPU-minutes."]}}